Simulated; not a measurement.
{"formula": "Y3Ni2Cu", "space_group": "P4/mmm", "property": "orbital make-up of the electronic states", "method": {"name": "r²SCAN, with Löwdin's projections of the states", "program": "our DFT code", "known_error": "In our tests on 61 crystals, our DFT code and VASP agreed within 0.05 eV on a centre and 1 point on a share nine times in ten, but another choice of orbitals often changes a share by 10 to 60% of itself, and typically moves a centre by 0.1 eV, or by 0.3 for an early metal's d and 0.7 for a metal's p."}, "notes": ["Our DFT code projects the states on free atoms' orbitals, made orthogonal by Löwdin's method, and our own script averages over energy, so counts and shares are approximate.", "A shell's centre is the mean energy of the middle 80% of its filled states, over all its element's atoms, and its marks are the means around their 10% and 90% points. Its count includes its share of the bonds, so a formally empty shell has one too.", "Energies are from the Fermi level, and states are counted down to −12 eV, or −17 for Y 4d. A shell may have gaps between its marks, so its centre is a mean and needn't be a level. Weight in a distant band can pull a mark far out, and the centre too.", "Densities of states are of both spins, and are converged to about 5%, except beside narrow peaks and in dips. Those at the Fermi level are averaged over about 0.1 eV, so beside a steep edge they take in its tail.", "The rest of the states lies in shells that aren't named, such as most elements' outer s, or in no orbital, as between the atoms. Most metals' empty p shells aren't projected on, so their neighbours' counts and shares take in part of that weight.", "The d shell of Y is wide enough to take in part of the neighbours' states, so its weight in the filled states and at the Fermi level can be too high."], "structure": {"cell": {"a": 3.392, "c": 10.249}, "sites": [["Y", "1a", 0, 0, 0], ["Y", "2g", 0, 0, 0.3258], ["Ni", "2h", 0.5, 0.5, 0.1632], ["Cu", "1d", 0.5, 0.5, 0.5]], "relaxed_in": "r²SCAN", "starting_structure": "a calculated one from the Alexandria database"}, "values": {"filled_shells": {"Y 4d": {"electrons_per_atom": 2.3, "centre_eV": -2.11, "lower_mark_eV": -3.8, "upper_mark_eV": -0.4}, "Ni 3d": {"electrons_per_atom": 8.9, "centre_eV": -1.84, "lower_mark_eV": -2.5, "upper_mark_eV": -1.1}, "Cu 3d": {"electrons_per_atom": 9.7, "centre_eV": -3.15, "lower_mark_eV": -3.5, "upper_mark_eV": -2.6}}, "states_at_the_fermi_level_per_eV_per_atom": 0.65, "mean_states_per_eV_per_atom_in_ranges_from_the_fermi_level": {"−1.5 to 0 eV": 0.71, "−0.3 to 0 eV": 0.62, "0 to 0.3 eV": 0.7, "0 to 1.5 eV": 0.88}, "shares_at_the_fermi_level_percent": {"Y 4d": 51, "Ni 3d": 22, "Cu 3d": 3, "the rest": 24}, "states_at_the_fermi_level_per_eV_per_atom_of_its_element": {"Y 4d": 0.66, "Ni 3d": 0.44, "Cu 3d": 0.11}}, "ground_state": {"method": "r²SCAN", "program": "our DFT code", "energy_above_hull_meV_per_atom": 52, "magnetic_order": "none"}, "notes_on_the_results": {"notes": ["Within 1.5 eV of the Fermi level the density of states, per eV and atom and averaged over about 0.1 eV, is highest (1.95) at the lower end of that range. Within 1.5 eV of the Fermi level it is lowest (0.23) at the upper end of that range."]}, "run_times": {"this_property": ["Our DFT code, r²SCAN single point with density of states (6 atoms, 484 k-points, 2,527-point k-mesh for the density of states): 87 s on 4 vCPUs (Intel Xeon)."]}}